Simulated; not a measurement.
{"formula": "Ba2Cu3ZnF14", "space_group": "C2/c", "property": "effective masses", "method": {"name": "r²SCAN without spin–orbit coupling or phonons, as the bare bands' conductivity masses, averaged over each edge's carriers at 300 K", "program": "The DFT code and BoltzTraP2 26.3.1"}, "notes": ["A carrier's mass is the harmonic mean over directions.", "The distance to the next band is the least at one k-point, among the states within 0.1 eV of the edge.", "The masses are averaged over magnetic domains.", "The moments are held in their order, which a real crystal may have lost at 300 K. Another order, even of nearly the same energy, can halve or double a heavy mass.", "Values are capped at 50 mₑ. A heavier mass is only rough, and the interpolation's noise can make it far too light.", "The remaining notes are on the crystal's structure and ground state.", "r²SCAN can choose the wrong magnetic order, or give one to a crystal that really has none."], "caution": "Some of these results are doubtful; see the notes after them.", "structure": {"cell": {"a": 13.663, "b": 5.187, "c": 14.285, "beta": 91.36}, "sites": [["Ba", "8f", 0.1904, 0.4431, 0.1195], ["Cu", "4a", 0, 0, 0], ["Cu", "8f", 0.1166, 0.491, 0.3734], ["Zn", "4e", 0, 0.9407, 0.25], ["F", "8f", 0.0085, 0.3989, 0.6631], ["F", "8f", 0.0538, 0.0564, 0.1225], ["F", "8f", 0.0755, 0.305, 0.4815], ["F", "8f", 0.1142, 0.1956, 0.292], ["F", "8f", 0.1236, 0.2113, 0.954], ["F", "8f", 0.1664, 0.2998, 0.7768], ["F", "8f", 0.2455, 0.4261, 0.4151]], "relaxed_in": "r²SCAN", "starting_structure": "a calculated one from the Materials Project"}, "values": {"electron_mass_mₑ": 19, "electron_masses_by_direction_mₑ": {"along b": 6.9, "at 5° from c": "over 50", "at 5° from the normal to the bc plane": "over 50"}, "electron_density_of_states_mass_mₑ": 13, "effective_density_of_conduction_states_at_300_K_per_cm3": 1.2e+21, "distance_to_the_next_conduction_band_of_its_spin_eV": 0.0, "hole_mass_mₑ": "over 50", "hole_masses_by_direction_mₑ": {"along a": "over 50", "along b": "over 50", "normal to the ab plane": "over 50"}, "hole_density_of_states_mass_mₑ": 19, "effective_density_of_valence_states_at_300_K_per_cm3": 2e+21, "distance_to_the_next_valence_band_of_its_spin_eV": 0.0}, "ground_state": {"method": "r²SCAN", "program": "dft", "energy_above_hull_meV_per_atom": 19, "magnetic_order": "antiferromagnetic"}, "notes_on_the_results": {"notes": ["Electrons: 6.89 mₑ along b, 89 at 5° from c and 360 at 5° from the normal to the bc plane, with a harmonic mean of 18.9. Their density-of-states mass, with all bands and valleys, is 13.0 mₑ. At the edge's own wavevector, the next band of its spin lies 0.03 eV higher. Among the states within 0.1 eV of the edge, that vertical distance falls to zero.", "Holes: 190 mₑ along a, 190 along b and 580 normal to the ab plane, with a harmonic mean of 240. Their density-of-states mass, with all bands and valleys, is 18.7 mₑ. At the edge's own wavevector, the next band of its spin lies 0.02 eV lower. Among the states within 0.1 eV of the edge, that vertical distance falls to zero.", "The gap of these bands, 0.43 eV, is well under HSE06's, 2.03, but HSE06 can overstate the gaps of such compounds, so either may be the nearer.", "The real crystal may be a metal, without these band edges.", "The magnetic cell is twice as large as the crystal's primitive cell. That folds the bands, so the next band can be the same one, brought from another wavevector.", "The remaining notes are on the crystal's structure and ground state.", "Started from a learned potential's guess instead, DFT relaxes the crystal into another form, with space group C2/c and 12.95 Å³ per atom, which is 4 meV per atom lower.", "Without a U, the gap in r²SCAN of a compound with moments on an open d shell can be several times too narrow."], "on_the_method": {"known_error": "We have no test on magnets or on bands as narrow as its electrons' and holes', whose masses depend strongly on the functional, and whose real carriers often hop as small polarons."}}, "run_times": {"this_property": ["r²SCAN single point with band energies, 9 runs (80 atoms, 48 k-points, spin-polarised): from 2.8 min (bands at 36 k-points) to 6.2 min (bands at 108 k-points) on 16 vCPUs (AMD EPYC), summing to 46 min.", "BoltzTraP2, band interpolation and Boltzmann transport (80 atoms, 20 bands, 187 irreducible k-points): 4 s on 4 vCPUs (AMD EPYC).", "Together these used 12 vCPU-hours."]}}